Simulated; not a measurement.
{"series": "Capture at the levels of Y_La in hexagonal La₂O₃", "what_changes": "the charge", "about": "These values are gathered from the members' own records, and the series may have further members that aren't given here. A pair of members is compared in the methods that have both. The methods disagree on it if two put it in opposite orders, each by more than any stated margin, and it's otherwise too close to tell if one is within that margin. Signs are counted likewise. A percentage is null where the mean size is within the margin. Agreement between methods doesn't show that they're right.", "quantities": [{"quantity": "the level above the valence band, in eV", "methods_and_checks": ["DFT, in supercells of 120 to 224 sites, with the screened hybrid HSE06, r²SCAN with 1/ε∞ of exact exchange (DD-r²SCAN), the middle-range hybrid HISS and plain r²SCAN. Each has its own band edges and its own curves, along the line between the two charges' minima. A small v is a vacancy. HSE06's levels passed their lab check, missing 55 measured ones, mostly in Si, Ge and GaN, by 0.13 eV on average (10% of the gap), while HISS's and r²SCAN's failed it. HSE06's differences within a host missed by 0.14 eV, nearly their own mean size, its only three in oxides were about 0.4 eV too shallow, and no gate oxide or silicon nitride was checked."], "members": [{"member": "(+1/0)", "note": "Its own record has further notes.", "HSE06": 0.46}, {"member": "(0/-1)", "note": "Its own record has further notes. The carrier lies on a few of the host's atoms, with much of it far from the defect. So this is probably the host's own polaron, held at most by the defect's charge and strain.", "HSE06": 4.96, "DD-r²SCAN": 5.48, "HISS": 5.63, "r²SCAN": 4.19}]}, {"quantity": "the mean of the two charges' relaxation energies, in eV", "methods_and_checks": ["DFT, in supercells of 120 to 224 sites, with the screened hybrid HSE06, r²SCAN with 1/ε∞ of exact exchange (DD-r²SCAN), the middle-range hybrid HISS and plain r²SCAN. Each has its own band edges and its own curves, along the line between the two charges' minima. A small v is a vacancy. These missed their lab check: 20 in HSE06, mostly in GaN, were too large by 0.17 eV on average (53% of their mean), as an offset and not a factor, though changes within a host were good to 28%."], "members": [{"member": "(+1/0)", "note": "Its own record has further notes. HSE06's rests on an extended curve.", "HSE06": 1.23}, {"member": "(0/-1)", "note": "Its own record has further notes. The carrier lies on a few of the host's atoms, with much of it far from the defect. So this is probably the host's own polaron, held at most by the defect's charge and strain. HSE06's, DD-r²SCAN's, HISS's and r²SCAN's rest on an extended curve.", "HSE06": 0.89, "DD-r²SCAN": 0.95, "HISS": 1.02, "r²SCAN": 0.78}]}, {"quantity": "the classical barrier to capturing an electron, in eV, where the level is in the gap and the curves give one under 2.5", "methods_and_checks": ["DFT, in supercells of 120 to 224 sites, with the screened hybrid HSE06, r²SCAN with 1/ε∞ of exact exchange (DD-r²SCAN), the middle-range hybrid HISS and plain r²SCAN. Each has its own band edges and its own curves, along the line between the two charges' minima. A small v is a vacancy. These missed their lab check: half of 16 in HSE06 were 0.12 to 2.3 eV where the measured activation energy is under 0.09, so a high one doesn't show that the real capture is slow."], "members": [{"member": "(+1/0)", "note": "Its own record has further notes."}, {"member": "(0/-1)", "note": "Its own record has further notes. The carrier lies on a few of the host's atoms, with much of it far from the defect. So this is probably the host's own polaron, held at most by the defect's charge and strain. DD-r²SCAN's, HISS's and r²SCAN's rest on an extended curve.", "DD-r²SCAN": 0.03}]}]}